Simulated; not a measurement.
{"formula": "Mg2TaN3", "space_group": "C2/m", "property": "point defect", "of": {"defect": "Li on Mg's site", "site": ["Mg", "2d", 0, 0.5, 0.5]}, "method": {"name": "DD-RSH-CAM supercell at one k-point, with the atoms held where r²SCAN left them after a search in PBEsol, and corrected for its size", "program": "VASP 6.6.1, with our DFT code for the band gap and the permittivities, and pydefect 0.10.1 for the correction", "known_error": "Four deep acceptors' levels were 0.4 to 1.2 eV deeper than measured."}, "notes": ["Only the nearest neighbours are listed, so longer bonds may be left out.", "A shallow level's depth isn't the hybrid's own, since the model takes its mass and permittivity from the study in r²SCAN.", "The remaining notes are on the crystal's structure and ground state.", "The gap in r²SCAN is typically 20 to 30% too narrow, by our tests."], "caution": "Some of these results are doubtful; see the notes after them.", "structure": {"cell": {"a": 5.35, "b": 9.251, "c": 5.351, "beta": 109.64}, "sites": [["Mg", "2a", 0, 0, 0], ["Mg", "2d", 0, 0.5, 0.5], ["Mg", "4g", 0, 0.3372, 0], ["Ta", "4h", 0, 0.168, 0.5], ["N", "4i", 0.2308, 0, 0.7377], ["N", "8j", 0.2479, 0.1743, 0.2672]], "relaxed_in": "r²SCAN", "starting_structure": "a guess, made by putting other elements into another crystal's structure, and relaxing or resizing it with learned potentials"}, "values": {"host_band_gap_eV": 2.39, "stable_charges": [0, -1], "transition_levels": [{"charges": "0/-1", "above_valence_band_eV": 0.0, "below_conduction_band_eV": 2.39, "kind": "shallow acceptor"}]}, "ground_state": {"method": "r²SCAN", "program": "our DFT code", "energy_above_hull_meV_per_atom": 0, "magnetic_order": "none"}, "notes_on_the_results": {"notes": ["Charges from +1 to −1 were calculated, in a supercell of 96 atoms whose images lie 10.7 Å apart. There, at one mean-value k-point, away from Γ, VASP relaxed eleven defect structures with PBEsol, and then, with r²SCAN, the best at each charge that the defect held. A relaxation stops, often at its first step in the second functional, once it is predicted to gain under 4 meV more in the first or 8 meV in the second, and that gain is counted. One that runs out of steps may have up to 50 meV left. The size correction (after Kumagai and Oba) uses a static permittivity of 22 to 81 by axis. Of three sites it is on the one that is lowest at a charge of −1, by 0.09 and 0.11 eV in PBEsol. Its other charges were started only there, and on another site its levels may differ.", "VASP then ran DD-RSH-CAM on two of the defect's structures and on the perfect cell, with the atoms held. Those are the states that were stable in r²SCAN or might become so, and the hybrid hasn't tested any other charge. The valence-band top is the perfect cell's highest level, moved by r²SCAN's step from its k-point to the true top, and the gap of 2.4 eV is DD-RSH-CAM's by our DFT code. These values leave out spin–orbit coupling, which narrows the ground state's gap by 0.03 eV. DD-RSH-CAM's share of exact exchange falls from 100% at short range to 14% at long range, which is the inverse of the crystal's electronic permittivity, and is half way between at 0.3 Å. Where a band edge is made of d levels whose shell isn't full, DD-RSH-CAM's gap can be far too wide: by 1 to 3 eV in the monoxides from MnO to NiO (Liu et al., 2020, J. Phys.: Condens. Matter 32, 015502). In our tests it is 0.7 eV too wide in TiO₂, whose shell is empty, and in LiCoO₂, whose cobalt has no moment, it is 6.5 eV where HSE06 gives 4.2.", "As the Fermi level rises through the gap, the defect's charge goes from 0 to −1. (0/−1) is shallow: no deeper state of its hole was found, and a hydrogen-like model with a calculated band mass of 0.66 free-electron masses binds it by under 0.01 eV. No positive state was found to be stable in the gap.", "Counting from the valence-band top, the study from r²SCAN's energies, in HSE06's gap of 2.1 eV, has (0/−1) shallow, under 0.01 eV from the valence-band top by a hydrogen-like model.", "At a charge of −1, it has 6 N at 2.22 to 2.26 Å, where Mg had 6 N at 2.21 Å.", "In DD-RSH-CAM some of the charge is in a band at a charge of 0, so that state is left out.", "These further numbers aren't settled. A state at a charge of 0 isn't counted, since some of the charge is in a band. If it is counted, then by DD-RSH-CAM's own states, at 0 and −1, (0/−1) lies 0.19 eV above the valence-band top. The energy of so spread a hole depends on the cell. At its one k-point, the perfect crystal's highest filled level lies 0.13 eV below the valence-band top, and the hole gains up to 0.25 eV by exchange with itself."]}, "run_times": {"this_property": ["Our DFT code, r²SCAN DFPT permittivity and Born charges with their ground state (12 atoms, 5×5×5 k-mesh, further k-points of its own for the field's response): 19 s on 16 vCPUs (AMD EPYC).", "Our DFT code, RPA@r²SCAN dielectric matrix at one q-point with its ground state (12 atoms, 5 k-points, 1,119 empty bands, 150 eV screening cutoff): 12 s on 16 vCPUs (AMD EPYC).", "Our DFT code, DD-RSH-CAM single point (12 atoms, 84 k-points): 44 s on 16 vCPUs (AMD EPYC).", "Our DFT code, DD-RSH-CAM's screened stand-in single point with band energies (12 atoms, 84 k-points, bands at 2 k-points): 35 s on 16 vCPUs (AMD EPYC).", "Our DFT code, r²SCAN single point (12 atoms, 84 k-points): 6 s on 4 vCPUs (AMD EPYC).", "Our DFT code, HSE06 single point with band energies (12 atoms, 84 k-points, bands at 2 k-points): 51 s on 16 vCPUs (AMD EPYC).", "Our DFT code, r²SCAN single point with band energies (12 atoms, 180 k-points, bands at 4 k-points): 6 s on 4 vCPUs (AMD EPYC).", "Our DFT code, r²SCAN DFPT Γ-point phonons, permittivity and Born charges with their ground state (12 atoms, 5×5×5 k-mesh, further k-points of its own for the field's response): 26 s on 16 vCPUs (AMD EPYC).", "pydefect, finite-size charge corrections, 13 runs: 3 to 4 s each on 4 vCPUs (AMD EPYC), summing to 40 s.", "Its runs, timed or not, include those on the perfect crystal, and the semilocal search for the defect's structures."]}}